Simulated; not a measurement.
{"formula": "LaPdBi", "space_group": "F-43m", "property": "point defect", "of": {"defect": "Sb on Bi's site"}, "method": {"name": "HSE06 supercell at one k-point, with the atoms held where r²SCAN+rVV10 left them after a search in PBEsol, and corrected for its size", "program": "VASP 6.6.1, with our DFT code for the band gap and the permittivities, and pydefect 0.10.1 for the correction"}, "notes": ["Charges from +2 to −2 were calculated, in a supercell of 48 atoms whose images lie 11.9 Å apart. There, at one mean-value k-point, away from Γ, VASP relaxed 15 defect structures with PBEsol, and then, with r²SCAN+rVV10, the best at each charge that the defect held. A relaxation stops, often at its first step in the second functional, once it is predicted to gain under 4 meV more in the first or 8 meV in the second, and that gain is counted. One that runs out of steps may have up to 50 meV left. The size correction (after Kumagai and Oba) uses a static permittivity of 21.", "An electron that might trap itself beside it wasn't sought. Only the nearest neighbours are listed, so longer bonds may be left out.", "The remaining notes are on the crystal's structure and ground state.", "The ground state's two gaps alone don't show whether spin–orbit coupling has inverted the bands.", "Without spin–orbit coupling, the gap in r²SCAN+rVV10 of a compound of Pb, Bi or Po can be far wider than the real one, as it is in PbTe and Bi₂Te₃.", "With spin–orbit coupling a gap in r²SCAN+rVV10 is usually too narrow, unless the bands are inverted, so it needn't be nearer the real one than the gap without."], "caution": "Some of these results are doubtful; see the notes after them.", "values": {"host_band_gap_eV": 0.48, "stable_charges": [0], "transition_levels": []}, "structure": {"cell": {"a": 6.888}, "sites": [["La", "4a", 0, 0, 0], ["Pd", "4c", 0.25, 0.25, 0.25], ["Bi", "4b", 0.5, 0.5, 0.5]], "relaxed_in": "r²SCAN+rVV10", "starting_structure": "a calculated one from the Materials Project"}, "ground_state": {"method": "r²SCAN+rVV10", "program": "our DFT code", "energy_above_hull_meV_per_atom": 0, "magnetic_order": "none"}, "notes_on_the_results": {"notes": ["VASP then ran HSE06 on one of the defect's structures and on the perfect cell, with the atoms held. Those are the states that were stable in r²SCAN or might become so, and the hybrid hasn't tested any other charge. The valence-band top is the perfect cell's highest level, moved by r²SCAN's step from its k-point to the true top, and the gap of 0.5 eV is HSE06's by our DFT code. These values leave out spin–orbit coupling, which narrows the ground state's gap by 0.19 eV.", "The defect is neutral at every Fermi level, with no level found in the gap. No positive state was found to be stable in the gap. No negative state was found to be stable in the gap.", "Counting from the valence-band top, the study from r²SCAN+rVV10's energies, in the same gap, has no level in the gap.", "At a charge of 0, it has 4 Pd at 2.91 Å and 6 La at 3.43 Å, where Bi had 4 Pd at 2.98 Å and 6 La at 3.44 Å.", "Much of the conduction-band bottom lies on La, whose 4f levels r²SCAN+rVV10 misplaces, so the defect's levels are less sure than usual."], "on_the_method": {"known_error": "This sort of defect wasn't checked systematically, but donors' levels deeper than 0.1 eV were 0.3 eV from measured ones on average, and anion vacancies' 0.5 eV."}}, "run_times": {"this_property": ["Our DFT code, r²SCAN single point, 2 runs (3 atoms): 5 s (5×5×5 k-mesh) and 5 s (8×8×8 k-mesh) on 4 vCPUs (AMD EPYC).", "Our DFT code, r²SCAN single point with band energies, 2 runs (3 atoms, 7×7×7 k-mesh): 4 s (bands at 8 k-points) and 7 s (bands at 69 k-points) on 4 vCPUs (AMD EPYC).", "Our DFT code, HSE06 single point with band energies (3 atoms, 6×6×6 k-mesh, bands at 1 k-point): 10 s on 16 vCPUs (AMD EPYC).", "Our DFT code, r²SCAN single point with band energies (3 atoms, 6×6×6 k-mesh, bands at 4 k-points): 3 s on 4 vCPUs (Intel Xeon).", "Our DFT code, r²SCAN DFPT Γ-point phonons, permittivity and Born charges with their ground state (3 atoms, 8×8×8 k-mesh, 12×12×12 k-mesh for the density and further k-points of its own for the field's response): 52 s on 4 vCPUs (Intel Xeon).", "pydefect, finite-size charge corrections, 12 runs: 2 to 3 s each on 4 vCPUs (AMD EPYC), summing to 28 s.", "Its runs, timed or not, include those on the perfect crystal, and the semilocal search for the defect's structures."]}}